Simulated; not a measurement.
{"formula": "Na2TlInO4", "space_group": "P2/m", "property": "relaxed structure and formation energy", "method": {"name": "r²SCAN", "program": "our DFT code", "known_error": "On oxides and halides in our tests, it missed measured formation enthalpies by 0.07 eV per atom and volumes by 1% on average. Its competing phases and elements may have used any of our builds. Put on one zero, their energies agreed within 0.13 meV per atom in nine of ten, but about one magnetic run in fifty ended in another state."}, "notes": ["A learned potential took the relaxation's first steps, and DFT finished it. No distortion of lower symmetry was looked for, except any that an order of spins or orbitals brings, so the crystal may be unstable against one.", "The values with spin–orbit coupling rest on a further run, with no atom moved. All the others leave it out. In our tests on six compounds, our DFT code and VASP differed by 0.01 eV per atom on average in the coupling's effect on the formation energy.", "The hull is built from a list of measured and predicted phases of these elements, in the same method. Most of those were relaxed by a learned potential and then loosely by DFT, which in a few left the potential's cell as it was.", "Without spin–orbit coupling, which lowers free atoms of Tl, Pb, Bi and Po, the cohesive energy is too high.", "A label such as Na1 counts that element's sites, in the structure's order.", "The formation energy is relative to bcc Na, hcp Tl, tetragonal In and O₂ molecules.", "Our list of phases has no other structure of this formula, so none was compared.", "The gap of an oxide of Zn, Cd, In or tetravalent Sn in r²SCAN is often half the real one."], "structure": {"cell": {"a": 5.732, "b": 3.299, "c": 5.782, "beta": 109.29}, "sites": [["Na", "1a", 0, 0, 0], ["Na", "1e", 0.5, 0.5, 0], ["Tl", "1f", 0, 0.5, 0.5], ["In", "1g", 0.5, 0, 0.5], ["O", "2m", 0.252, 0, 0.722], ["O", "2n", 0.2709, 0.5, 0.2824]], "relaxed_in": "r²SCAN", "before_relaxation": {"source": "a calculated one from the Alexandria database", "space_group": "P2/m", "cell": {"a": 5.809, "b": 3.345, "c": 5.889, "beta": 109.17}, "sites": [["Na", "1a", 0, 0, 0], ["Na", "1e", 0.5, 0.5, 0], ["Tl", "1f", 0, 0.5, 0.5], ["In", "1g", 0.5, 0, 0.5], ["O", "2m", 0.2518, 0, 0.7216], ["O", "2n", 0.2708, 0.5, 0.2829]]}}, "values": {"formation_energy_eV_per_atom": -1.54, "energy_above_hull_meV_per_atom": 6, "cohesive_energy_eV_per_atom": 3.79, "band_gap_eV": 1.57, "gap_is_direct": false, "least_direct_gap_eV": 1.59, "density_g_per_cm3": 6.9, "volume_Å3_per_atom": 12.9, "magnetic_order": "none", "formation_energy_with_spin_orbit_eV_per_atom": -1.528, "band_gap_with_spin_orbit_eV": 1.54, "least_direct_gap_with_spin_orbit_eV": 1.57, "dimensions_of_bonding": 3, "is_polar": false, "nearest_neighbours_Å": {"In–O": 2.21, "Tl–O": 2.29, "Na–O": 2.41}, "neighbours": {"Na1": "6 O (4 at 2.47 and 2 at 2.49 Å) [NaO₆ octahedron, angles 84 to 96°]", "Na2": "6 O at 2.41 Å [NaO₆ octahedron, angles 83 to 97°]", "Tl": "6 O (4 at 2.29 and 2 at 2.30 Å) [TlO₆ octahedron, angles 84 to 96°]", "In": "6 O (2 at 2.21 and 4 at 2.22 Å) [InO₆ octahedron, angles 84 to 96°]", "O1": "1 In at 2.21 Å, 2 Tl at 2.29 Å and 3 Na (2 at 2.41 and 1 at 2.49 Å)", "O2": "2 In at 2.22 Å, 1 Tl at 2.30 Å and 3 Na (1 at 2.41 and 2 at 2.47 Å)"}, "shortest_distances_of_other_pairs_Å": {"Na–Na": 3.3, "Tl–Tl": 3.3, "In–In": 3.3, "Tl–In": 3.31, "Na–Tl": 3.33, "Na–In": 3.33}, "lowest_mixture_of_other_formulas": [{"formula": "NaInO2", "space_group": "R-3m", "share_of_atoms": 0.5, "formation_energy_eV_per_atom": -1.88, "structure_is_from": "the Materials Project"}, {"formula": "NaTlO2", "space_group": "R-3m", "share_of_atoms": 0.5, "formation_energy_eV_per_atom": -1.212, "structure_is_from": "the Materials Project"}], "energy_above_that_mixture_meV_per_atom": 6}, "notes_on_the_results": {"notes": ["Through its 6 O, Na1 shares edges with 6 Na, 4 Tl and 2 In, and corners with 6 In. Through its 6 O, Na2 shares edges with 6 Na, 2 Tl and 4 In, and corners with 6 Tl. Through its 6 O, Tl shares edges with 6 Na, 2 Tl and 4 In, and corners with 6 Na. Through its 6 O, In shares edges with 6 Na, 4 Tl and 2 In, and corners with 6 Na.", "No moments survive from a start with parallel spins.", "The band gap is indirect, from the zone-boundary point k = (0, 0, 0.5) to Γ. The least direct gap lies at Γ. Here k is in the reciprocal axes of the conventional cell."]}, "run_times": {"relaxation_and_ground_state": ["The learned potential PET-MAD, first guess at the structure, which DFT may not use (8 atoms): 14 s on 4 vCPUs (AMD EPYC).", "Our DFT code, r²SCAN single point, 3 runs (8 atoms): from 9 s (54 k-points) to 16 s (384 k-points) on 4 vCPUs (Intel Xeon), summing to 38 s.", "Our DFT code, r²SCAN relaxation (8 atoms, 96 k-points, 5 steps): 18 s on 4 vCPUs (Intel Xeon).", "Our DFT code, r²SCAN single point with band energies, 3 runs (8 atoms, 96 k-points): from 12 s (bands at 8 k-points) to 29 s (bands at 180 k-points) on 4 vCPUs (Intel Xeon), summing to 56 s.", "Our DFT code, r²SCAN+SOC single point with band energies (8 atoms, 54 k-points, bands at 12 k-points): 17 s on 4 vCPUs (Intel Xeon).", "Together these used 9.5 vCPU-minutes."]}}